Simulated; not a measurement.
{"formula": "LaNiO2", "space_group": "P4/mmm", "property": "relaxed structure and ground state", "method": {"name": "HSEsol", "program": "dft", "in_general": "The crystal is relaxed with density functional theory in a plane-wave PAW code, using HSEsol, a hybrid of PBEsol with a quarter of exact exchange at short range, with spin. DFT starts from a learned potential's guess (PET-MAD or PET-OMat) where that lies near the starting structure, and from the starting structure too where the guess goes far. A few collinear magnetic orders are tried wherever a moment survives, and the relaxation keeps the starting symmetry unless such an order lowers it. All this is at 0 K, for perfectly ordered crystals, without zero-point energy, spin–orbit coupling, a Hubbard U or long-range dispersion forces. Here r²SCAN relaxes each crystal first and searches its magnetic orders. HSEsol then relaxes it again on a coarser k-mesh, and its energy is corrected to the usual mesh by the change that r²SCAN shows between the two. In HSE06, where we tested it, that leaves an error of about 2 meV per atom in an insulator, and up to 20 in a metal. Where both functionals give a crystal no moments and a gap of over 0.15 eV, and r²SCAN shows that the coarser mesh displaces its structure, that is corrected in the same way.", "caveats": ["Elemental Ni's magnetic order and energy are in doubt, since its d orbitals have several states. In our tests in HSE06, a ferromagnet of lower symmetry lay 0.05 eV per atom below the cubic one that was compared.", "HSEsol keeps HSE06's screening length, which HSE06's authors chose partly by its agreement with 13 solids' measured band gaps."]}, "notes": ["HSEsol began from r²SCAN's result, and ran on a coarser k-mesh. Its energy is corrected to the usual mesh by the change that r²SCAN shows between the two, which in a metal leaves it uncertain by 5 to 20 meV per atom.", "Elemental Ni's magnetic order and energy are in doubt, since its d orbitals have several states. In our tests in HSE06, a ferromagnet of lower symmetry lay 0.05 eV per atom below the cubic one that was compared."], "structure": {"cell": {"a": 3.93, "c": 3.3}, "sites": [["La", "1a", 0, 0, 0], ["Ni", "1d", 0.5, 0.5, 0.5], ["O", "2e", 0, 0.5, 0.5]], "relaxed_in": "HSEsol", "starting_structure": "a calculated one from the Materials Project", "before_relaxation": {"space_group": "P4/mmm", "cell": {"a": 4.002, "c": 3.339}, "sites": [["La", "1a", 0, 0, 0], ["Ni", "1d", 0.5, 0.5, 0.5], ["O", "2e", 0, 0.5, 0.5]]}}, "values": {"volume_Å3_per_atom": 12.75, "density_g_per_cm3": 7.48, "formation_energy_eV_per_atom": -2.532, "band_gap_eV": 0.0, "magnetic_order": "antiferromagnetic", "net_spin_moment_μB_per_formula_unit": 0.0, "largest_atomic_spin_moment_μB": 1.07}, "notes_on_the_results": {"notes": ["Relaxed LaNiO₂: space group P4/mmm, 4 atoms in the primitive cell, 12.75 Å³ per atom, 7.48 g/cm³", "Neighbours: La has 8 O at 2.57 Å and 8 Ni at 3.23 Å [LaO₈ cube]. Ni has 4 O at 1.97 Å and 8 La at 3.23 Å. O has 2 Ni at 1.97 Å (180° apart) and 4 La at 2.57 Å. The shortest La–La distance is 3.30 Å and Ni–Ni 3.30 Å.", "Formation energy: −2.532 eV per atom, from double hcp La (space group P6_3/mmc), ferromagnetic fcc Ni (space group Fm-3m) and O₂ molecules.", "Magnetism: undecided, since HSEsol can't rank its best parallel and opposed orders. The results here are for the one that is antiferromagnetic, with no net moment. Spins are parallel out to 3.30 Å, and opposed in all of the Ni–Ni pairs at 3.93 Å and in all at 5.13 Å. The spins form alternating (110) layers, 2.8 Å apart. The pairs that O bridges at over 140° are Ni–O–Ni at 3.93 Å (180°), all opposed. The moments within atomic spheres, whose radii are about 0.4 of each atom's shortest bond and so grow with it, are Ni 0.99 and −1.07 μB. r²SCAN searched the magnetic orders from ten collinear starts, and its best with opposed spins was then relaxed in HSEsol, as were parallel spins. In HSEsol it lies 73 meV per Ni below them, give or take 80 on these k-meshes, which is too little to rank them. The order that can't be ranked against this one has a net moment. In r²SCAN itself, the best order with opposed spins lies 76 meV per Ni below parallel spins.", "r²SCAN had relaxed the crystal to 13.14 Å³ per atom.", "Band gap (HSEsol): none, as the valence and conduction bands overlap, by at least 0.21 eV. The run keeps the crystal's symmetry, so it would miss a gap that needs orbitals or charges to order."]}, "run_times": {"this_calculation": ["r²SCAN single point, 18 runs: from 3 s (4 atoms, 160 k-points, spin-polarised) to 38 s (8 atoms, 882 k-points, spin-polarised) on 4 vCPUs, summing to 5.4 min.", "r²SCAN relaxation (4 atoms, 686 k-points, spin-polarised, 6 steps): 4 s on one H100 GPU.", "r²SCAN relaxation (4 atoms, 4,056 k-points, spin-polarised, 5 steps): 32 s on 4 vCPUs (Intel Xeon 6975P-C).", "r²SCAN relaxation (8 atoms, 350 k-points, spin-polarised, 5 steps): 7 s on 16 vCPUs (AMD EPYC).", "r²SCAN+U single point, 18 runs: from 4 s (4 atoms, 160 k-points, spin-polarised) to 29 s (8 atoms, 882 k-points, spin-polarised) on 4 vCPUs, summing to 3.1 min.", "r²SCAN+U search for the lowest filling of the orbitals, 2 runs (spin-polarised, light settings): 3 s (8 atoms, 45 k-points) and 7 s (4 atoms, 54 k-points) on 4 vCPUs.", "HSEsol single point, 4 runs (spin-polarised): from 42 s (4 atoms, 432 k-points) to 3.8 min (8 atoms, 216 k-points) on 16 vCPUs, summing to 9.7 min.", "PBEsol+U single point, 4 runs (spin-polarised): from 5 s to 6 s (both of those: 8 atoms, 45 k-points) on 4 vCPUs (Intel Xeon), summing to 21 s.", "PBEsol+U search for the lowest filling of the orbitals, 2 runs (spin-polarised, light settings): 7 s (4 atoms, 54 k-points) and 8 s (8 atoms, 45 k-points) on 4 vCPUs (Intel Xeon).", "HSEsol relaxation, 2 runs (spin-polarised, 7 steps): 6.9 min (4 atoms, 432 k-points) and 13 min (8 atoms, 216 k-points) on 16 vCPUs (Intel Xeon).", "Together these used 8.5 vCPU-hours and 4 s of an H100."]}}